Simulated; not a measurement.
{"formula": "AuSb4", "space_group": "P2_1/c", "property": "Bader charges", "method": {"name": "r²SCAN+rVV10, with Bader's analysis of the density", "program": "our DFT code", "known_error": "In our tests on over 100 crystals, our DFT code's and VASP's mean charges of an element differed by 0.01 e in the median, and by about 0.3 e at most, in perchlorates, where our DFT code's match a calculation with all the electrons."}, "notes": ["Sites are numbered by element in the order of the structure's list, and are given only where an element's atoms differ by 0.05 e or more.", "A Bader charge is not an oxidation state: in a salt it's usually smaller, and in an alloy it also counts how the atoms share the space.", "Our own script averages the atoms' charges, and gives any maximum of the density on a bond between two like atoms of a non-metal or metalloid to those atoms.", "Electrons between the atoms, as in an electride, count as an atom's unless the density has a maximum there.", "The values leave out spin–orbit coupling."], "structure": {"cell": {"a": 6.039, "b": 6.005, "c": 7.967, "beta": 101.01}, "sites": [["Au", "2a", 0, 0, 0], ["Sb", "4e", 0.2056, 0.1874, 0.75], ["Sb", "4e", 0.362, 0.6705, 0.0616]], "relaxed_in": "r²SCAN+rVV10", "starting_structure": "a calculated one from the Alexandria database"}, "values": {"mean_charges_e": {"Au": -0.55, "Sb": 0.14}, "charges_of_unlike_sites_e": {"Sb1": 0.22, "Sb2": 0.06}, "mean_basin_volumes_Å3": {"Au": 24.8, "Sb": 29.2}}, "ground_state": {"method": "r²SCAN+rVV10", "program": "our DFT code", "energy_above_hull_meV_per_atom": 80, "magnetic_order": "none"}, "run_times": {"this_property": ["Our DFT code, r²SCAN+rVV10 single point with Bader charges (10 atoms, 336 k-points): 29 s on 16 vCPUs (AMD EPYC)."]}}